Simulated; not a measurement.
{"formula": "WS2", "space_group": "P6_3/mmc", "property": "a dopant's or impurity's charge states, levels and formation energy", "of": {"defect": "interstitial Ag"}, "series": ["Guests between the atoms in WS2 (P6_3/mmc)", "Ag between the atoms in different crystals"], "results": {"r²SCAN+rVV10": {"method": {"name": "r²SCAN+rVV10 supercell at one k-point, searched from several starting structures in PBEsol, corrected for its size, and set against HSE06's band edges, with the energies of the states that are stable or nearly so from a larger supercell of 114 atoms at four k-points", "program": "VASP 6.6.1 for the supercells and the alignment of the band edges, and our DFT code for the host's permittivities, gap in HSE06 and competing phases, with our own scripts for the search, the relaxations and the size correction", "known_error": "As it's run here, against 10 measured levels of interstitials (all in Si or Ge), this method was 0.08 eV off on average, or 7% of the gap (18% at worst), where guessing mid-gap is 27% off. Any that it didn't find in the gap (2) count as at its edge. That passed our mark. As it's run here, against 33 measured levels of 4d and 5d metals on a site (21 in Si or Ge), this method was 0.18 eV off on average, or 14% of the gap (35% at worst), and mostly too high, where guessing mid-gap is 26% off. Any that it didn't find in the gap (5) count as at its edge. That passed our mark. The tests of the method as it's run here weren't blind: the calculation, and our rules for which values count, were refined after results on those cases had been seen, though nothing was fitted to them. Formation energies were checked only for 8 interstitial 3d metals in Si, and were 0.43 eV (16%) from measured ones on average, and mostly too low.", "formation_energies": "They are VASP's, all lowered by 0.02 eV, which is our DFT code's difference from it on single points at a charge of +1, each with its own elements. That is because VASP's PAW files here are lighter."}, "values": {"host_band_gap_in_HSE06_eV": 1.58, "stable_charges": [1, 0], "transition_levels": [{"charges": "+1/0", "above_valence_band_eV": 1.46, "below_conduction_band_eV": 0.12, "kind": "probably a shallow donor"}], "formation_energy_with_fermi_level_at_valence_band_top_eV": {"+1": 1.36, "0": 2.82}, "formation_energy_with_fermi_level_in_mid_gap_eV": 2.15, "growth_for_these_energies": {"favours_the_defect": "most", "chemical_potentials_from_elements_at_0_K_eV": {"Ag": 0.0}, "in_equilibrium_with": ["elemental Ag"]}, "unpaired_electrons": {"+1": 0, "0": 1}}, "bader_charges": {"method": "Bader's partition of r²SCAN+rVV10's density in our DFT code, on VASP's structures and spins, in units of e. They are usually much smaller than formal charges.", "by_the_cell's_charge": {"+1": {"guest": 0.58, "nearest_neighbours": [{"element": "S", "count": 6, "mean_charge": -0.77, "in_the_perfect_crystal": -0.73}]}, "0": {"guest": 0.5, "nearest_neighbours": [{"element": "S", "count": 6, "mean_charge": -0.78, "in_the_perfect_crystal": -0.73}]}}}, "second_code": {"method": "Our DFT code repeated the stable states in r²SCAN+rVV10 as single points on VASP's structures and spins, with its own PAW files and its own energies of the elements. It then searched each for a lower electronic state, with the spin free and the atoms held. The structures, the band edges, any change in a larger supercell and any hydrogen-like estimate are taken from the first calculation, so those aren't checked.", "levels_above_valence_band": {"(+1/0)": {"VASP_eV": 1.46, "dft_eV": 1.47, "difference_as_percent_of_the_gap": 0.1}}, "formation_energy_from_the_elements_in_mid_gap": {"VASP_eV": 2.17, "dft_eV": 2.15, "difference_as_percent": -1.0}, "search_by_charge": {"+1": "It found no state more than 0.05 eV lower.", "0": "It found no state more than 0.05 eV lower."}}}, "HSE06": {"method": {"name": "HSE06 supercell at one k-point, with the atoms relaxed from where r²SCAN+rVV10 left them after a search in PBEsol, and corrected for its size, with r²SCAN+rVV10's changes of energy in a larger supercell of 114 atoms at four k-points", "program": "Our DFT code, after the semilocal runs in VASP 6.6.1, with our own scripts for the search, the relaxations and the size correction", "known_error": "As it's run here, against 9 measured levels of interstitials (all in Si or Ge), this method was 0.13 eV off on average, or 12% of the gap (28% at worst), where guessing mid-gap is 26% off. Any that it didn't find in the gap (2) count as at its edge. That missed our pass mark, since it lacked over a fifth of the levels. It gave no value for 1 more. As it's run here, against 33 measured levels of 4d and 5d metals on a site (21 in Si or Ge), this method was 0.12 eV off on average, or 10% of the gap (32% at worst), and mostly too high, where guessing mid-gap is 26% off. Any that it didn't find in the gap (6) count as at its edge. That passed our mark. The tests of the method as it's run here weren't blind: the calculation, and our rules for which values count, were refined after results on those cases had been seen, though nothing was fitted to them."}, "values": {"host_band_gap_eV": 1.59, "stable_charges": [1, 0], "further_charges_may_be_stable": true, "transition_levels": [{"charges": "+1/0", "above_valence_band_eV": 1.36, "below_conduction_band_eV": 0.23, "doubt": "One of its states may have a widely spread carrier, so it is less sure"}]}}, "DD-RSH-CAM": {"method": {"name": "DD-RSH-CAM supercell at one k-point, with the atoms relaxed from where r²SCAN+rVV10 left them after a search in PBEsol, and corrected for its size, with r²SCAN+rVV10's changes of energy in a larger supercell of 114 atoms at four k-points", "program": "Our DFT code, after the semilocal runs in VASP 6.6.1, with our own scripts for the search, the relaxations and the size correction", "known_error": "As it's run here, against 9 measured levels of interstitials (all in Si or Ge), this method was 0.23 eV off on average, or 20% of the gap (54% at worst), and mostly too high, where guessing mid-gap is 26% off. Any that it didn't find in the gap (2) count as at its edge. That missed our pass mark, since it lacked over a fifth of the levels. It gave no value for 1 more. As it's run here, against 31 measured levels of 4d and 5d metals on a site (21 in Si or Ge), this method was 0.17 eV off on average, or 13% of the gap (32% at worst), and mostly too high, where guessing mid-gap is 25% off. Any that it didn't find in the gap (6) count as at its edge. That passed our mark. It gave no value for 2 more. The tests of the method as it's run here weren't blind: the calculation, and our rules for which values count, were refined after results on those cases had been seen, though nothing was fitted to them."}, "values": {"host_band_gap_eV": 1.62, "stable_charges": [1, 0], "further_charges_may_be_stable": true, "transition_levels": [{"charges": "+1/0", "above_valence_band_eV": 1.36, "below_conduction_band_eV": 0.26, "doubt": "One of its states may have a widely spread carrier, so it is less sure"}]}}}, "agreement": "The functionals r²SCAN+rVV10, HSE06 and DD-RSH-CAM agree that this defect can turn positive (a donor level), and that it is stable at a charge of +1 and 0. A level counts here however deep it is, and needn't dope the crystal. Further charges may be stable in HSE06 and DD-RSH-CAM. The one level that can be compared is (+1/0): r²SCAN+rVV10, HSE06 and DD-RSH-CAM put it 92%, 86% and 84% of the way up their gaps, and differ by 8% of the gap. These results aren't independent: the hybrids start from r²SCAN+rVV10's structures and spins, or from each other's, and try no other charge, and r²SCAN+rVV10 takes HSE06's band edges.", "formation_energy_from_the_elements_in_mid_gap": {"about": "The guest comes from its element at 0 K, and any atom that it replaces returns to its own, so no compound limits their chemical potentials. The Fermi level is in the middle of HSE06's gap, and each method has its own lowest charge there. The elements have r²SCAN's structures and magnetic orders in each method, but for weak moments and moves worth under 0.05 eV, and any change that r²SCAN found in a larger supercell is added in each. Unless it's noted otherwise, the r²SCAN and rev-vdW-DF2 values are VASP's, shifted by our DFT code's difference from it on single points in r²SCAN. The HSE06 value comes from the same code and supercells as its levels, with no dispersion forces. The rev-vdW-DF2 value comes from single points in VASP on r²SCAN's structures and spins, at each charge within 0.5 eV of the lowest in r²SCAN. HSE06's and rev-vdW-DF2's formation energies haven't been checked against measurements.", "r²SCAN+rVV10": {"program": "VASP, shifted towards our DFT code", "charge": 1, "energy_eV": 2.15}, "HSE06": {"program": "our DFT code", "charge": 1, "energy_eV": 2.31, "by_charge_with_fermi_level_at_valence_band_top_eV": {"+1": 1.52, "0": 2.88}}, "rev-vdW-DF2": {"program": "VASP, shifted towards our DFT code", "charge": 1, "energy_eV": 2.24}, "agreement": {"on_the_sign": "they agree", "spread_eV": 0.16, "spread_as_percent_of_the_mean_size": 7}}, "explaining_quantities": {"about": "These are for the first supercell, and the charges that came out stable, except those whose energy is only an estimate. Each functional relaxes from the last one's structure, and stops once it's predicted to gain under 8 meV more (16 in r²SCAN, after its first step), so distances may be a few hundredths of an Å off its own minimum, or still the last one's. One k-point can split bonds that should be equal, by as much as 6% for a soft centre in a narrow gap, and so a splitting of that size doesn't show a real distortion. A guest's move off its site may be false too. Orbitals are Kohn–Sham ones at the supercell's one k-point, which misses the band edges, and count from that functional's own valence-band top with no correction for the cell's charge, so they aren't transition levels. The nearest atoms needn't all be bonded.", "host_band_edges_on_r²SCAN+rVV10's_structure_with_the_mean_potentials_aligned": {"r²SCAN+rVV10": {"valence_band_top_eV": 0.0, "conduction_band_bottom_eV": 1.15}, "HSE06": {"valence_band_top_eV": -0.25, "conduction_band_bottom_eV": 1.33}}, "host_static_permittivity_in_r²SCAN_principal_values": [5.4, 13.3, 13.3], "r²SCAN+rVV10": {"moments_and_shares": "within VASP's atomic spheres", "by_charge": {"+1": {"nearest_atoms_Å": {"S": [2.53, 2.53, 2.53, 2.54, 2.54, 2.54]}, "largest_move_of_a_host_atom_Å": 0.16, "the_cell's_moment_μB": 0, "highest_filled_orbital": {"eV": -0.33, "percent_on_the_guest": 0}, "lowest_empty_orbital": {"eV": 1.29, "percent_on_the_guest": 10}}, "0": {"nearest_atoms_Å": {"S": [2.52, 2.53, 2.53, 2.53, 2.54, 2.54]}, "largest_move_of_a_host_atom_Å": 0.16, "the_cell's_moment_μB": 1, "moment_on_the_guest_μB": 0.07, "highest_filled_orbital": {"eV": 1.21, "percent_on_the_guest": 10}, "lowest_empty_orbital": {"eV": 1.31, "percent_on_the_guest": 9}}}}, "HSE06": {"moments_and_shares": "Hirshfeld's and Voronoi's, in our DFT code", "by_charge": {"+1": {"nearest_atoms_Å": {"S": [2.54, 2.54, 2.54, 2.55, 2.55, 2.55]}, "largest_move_of_a_host_atom_Å": 0.17, "the_cell's_moment_μB": 0, "highest_filled_orbital": {"eV": -0.37, "percent_on_the_guest": 0}, "lowest_empty_orbital": {"eV": 1.75, "percent_on_the_guest": 9}}, "0": {"nearest_atoms_Å": {"S": [2.53, 2.54, 2.54, 2.54, 2.54, 2.55]}, "largest_move_of_a_host_atom_Å": 0.16, "the_cell's_moment_μB": 1, "moment_on_the_guest_μB": 0.09, "highest_filled_orbital": {"eV": 1.41, "percent_on_the_guest": 9}, "lowest_empty_orbital": {"eV": 1.76, "percent_on_the_guest": 8}}, "-1": {"is_settled": false, "nearest_atoms_Å": {"S": [2.52, 2.53, 2.53, 2.54, 2.54, 2.55]}, "largest_move_of_a_host_atom_Å": 0.16, "the_cell's_moment_μB": 0, "highest_filled_orbital": {"eV": 1.42, "percent_on_the_guest": 8}, "lowest_empty_orbital": {"eV": 1.93, "percent_on_the_guest": 1}}}}, "DD-RSH-CAM": {"moments_and_shares": "Hirshfeld's and Voronoi's, in our DFT code", "by_charge": {"+1": {"no_atom_moved_in_this_functional": true, "nearest_atoms_Å": {"S": [2.54, 2.54, 2.54, 2.55, 2.55, 2.55]}, "largest_move_of_a_host_atom_Å": 0.16, "the_cell's_moment_μB": 0, "highest_filled_orbital": {"eV": -0.35, "percent_on_the_guest": 0}, "lowest_empty_orbital": {"eV": 1.79, "percent_on_the_guest": 9}}, "0": {"no_atom_moved_in_this_functional": true, "nearest_atoms_Å": {"S": [2.53, 2.54, 2.54, 2.54, 2.54, 2.55]}, "largest_move_of_a_host_atom_Å": 0.16, "the_cell's_moment_μB": 1, "moment_on_the_guest_μB": 0.08, "highest_filled_orbital": {"eV": 1.36, "percent_on_the_guest": 9}, "lowest_empty_orbital": {"eV": 1.8, "percent_on_the_guest": 8}}, "-1": {"is_settled": false, "no_atom_moved_in_this_functional": true, "nearest_atoms_Å": {"S": [2.52, 2.53, 2.53, 2.54, 2.54, 2.55]}, "largest_move_of_a_host_atom_Å": 0.16, "the_cell's_moment_μB": 0, "highest_filled_orbital": {"eV": 1.36, "percent_on_the_guest": 8}, "lowest_empty_orbital": {"eV": 1.97, "percent_on_the_guest": 1}}}}}, "structure": {"host": {"relaxed_in": "r²SCAN+rVV10", "relaxed_by": "our DFT code", "cell": {"a": 3.17, "c": 12.494}, "sites": [["W", "2c", "1/3", "2/3", 0.25], ["S", "4f", "1/3", "2/3", 0.6249]], "starting_structure": "a measured one from the Crystallography Open Database"}, "defect_in_r²SCAN+rVV10": {"supercell_vectors_Å": [[9.511, 0.0, 0.0], [4.756, 8.237, 0.0], [0.0, 0.0, 12.494]], "the_16_nearest_atoms_from_the_guest_by_charge_Å": {"+1": [["S", 0.02, -1.85, 1.72], ["S", -1.6, -0.93, -1.73], ["S", -1.59, 0.95, 1.72], ["S", 0.01, 1.86, -1.73], ["S", 1.62, 0.94, 1.72], ["S", 1.62, -0.93, -1.73], ["W", -1.58, -0.91, 3.26], ["W", -1.58, 0.93, -3.26], ["W", 1.61, -0.91, 3.26], ["W", 0.02, -1.84, -3.26], ["W", 0.01, 1.85, 3.26], ["W", 1.61, 0.93, -3.26], ["S", -3.15, -1.81, 1.66], ["S", -3.15, 1.83, -1.67], ["S", 0.01, -3.65, -1.67], ["S", 3.18, -1.81, 1.66]], "0": [["S", 0.01, -1.84, 1.72], ["S", 0.01, 1.85, -1.72], ["S", -1.6, 0.94, 1.72], ["S", -1.6, -0.93, -1.72], ["S", 1.61, -0.93, -1.72], ["S", 1.62, 0.94, 1.72], ["W", -1.59, -0.91, 3.26], ["W", -1.58, 0.92, -3.26], ["W", 0.01, -1.84, -3.26], ["W", 1.6, -0.91, 3.26], ["W", 0.01, 1.84, 3.26], ["W", 1.6, 0.92, -3.26], ["S", -3.16, -1.82, 1.67], ["S", -3.16, 1.83, -1.67], ["S", 0.01, -3.65, -1.67], ["S", 3.17, -1.82, 1.67]]}}}, "notes": {"on all the methods": ["Charges from +3 to −1 were calculated, in a supercell of 54 atoms whose images lie 9.5 Å apart. There, at one mean-value k-point, away from Γ, VASP relaxed 48 defect structures with PBEsol, and then, with r²SCAN+rVV10, the best at each charge that the defect held. A relaxation stops, often at its first step in the second functional, once it is predicted to gain under 4 meV more in the first or 8 meV in the second (16 after its first step), and that gain is counted. One that runs out of steps may have up to 50 meV left. The size correction (after Kumagai and Oba) uses a static permittivity of 5.4 to 13.3 by axis. That correction takes the crystal as uniform, and served for the search's comparisons of sites, structures and spins in PBEsol and r²SCAN+rVV10, and for relaxation energies. For the formation energies and levels it was then replaced, in each functional and supercell, by a like correction for a Gaussian charge in a stack of dielectric slabs, one for each layer, with 0.8 Å of vacuum between them and the same overall permittivities. That includes a dipole across the nearest gap between layers, whose size was matched to the far atoms' potentials. None of the tests against measurements used the slabs. Of the structures in PBEsol, 36 began from random places, at charges of +1, 0 and −1, and three of these came to no usable end. Where PBEsol left other forms near the best there, the lowest few were relaxed in r²SCAN+rVV10 too. That stage found no clearly lower state that is counted. Since the first supercell's size can decide between close structures, one more of them, at a charge of +1, was relaxed in r²SCAN+rVV10 in a larger one too. No clearly lower state came of that.", "Only its likeliest places and some random ones were calculated, so a lower one may have been missed.", "A guest that takes a host atom's site, and leaves that atom between the others, can count as this defect too, but the search often misses such forms. The values aren't compared with those of the two as separate defects, which may cost less.", "Only the nearest neighbours are listed, so longer bonds may be left out.", "Every value leaves out spin–orbit coupling, which in r²SCAN+rVV10 narrows the host's gap by 0.05 eV (4%).", "The host was relaxed with its symmetry kept. On a coarser k-mesh that both codes took, VASP's gap with the supercell's PAW files differs from our DFT code's in HSE06 by +0.033 eV (+2.1%), and in DD-RSH-CAM by +0.042 eV (+2.6%). The conduction-band bottom is set by our DFT code's gap, so depths below it from VASP's cells would change by as much against VASP's own.", "DD-RSH-CAM's share of exact exchange comes from the electronic permittivity in r²SCAN, and wasn't made self-consistent. Fitted to the screening in the random-phase approximation on r²SCAN's bands, its inverse range is 1.40 Å⁻¹.", "The search can still miss a lower structure. In 91 settled defects of a random sample, twelve further random starting structures at each charge that they held lowered the least energy at some Fermi level by over 0.1 eV in 11, in r²SCAN's first supercell. The median of those falls was 0.4 eV (17% of the gap), and the largest 1.9 eV. Counting unstable charges too, 27 of 424 states fell by over 0.1 eV. This record's values include no such further random structures.", "To scale any error here, 0.1 eV is 6.3% of this crystal's gap in HSE06. The tests and other runs of ours that the methods' notes cite mostly used earlier builds of the programs."], "on r²SCAN+rVV10": ["Aligned by the mean electrostatic potential, HSE06's valence-band top lies 0.25 eV below r²SCAN+rVV10's, and its conduction-band bottom 0.19 eV above r²SCAN+rVV10's, whose gap is 1.15 eV with the supercell's settings. Unless it is said below, a deep level stays put while those edges move, so its depth changes by that edge's shift.", "With r²SCAN+rVV10, VASP also relaxed the states that are stable or nearly so in a larger supercell, of 114 atoms whose images lie 13.8 Å apart, and corrected them likewise. That changed their energies by +0.08 eV at +1, −0.01 eV at 0 and −0.14 eV at −1. In that cell they and the perfect crystal were last relaxed with four k-points in place of one, which by itself changed their energies by up to 0.01 eV, except that a state with a trapped or a widely spread carrier kept one, and takes that change from a state without it. The results include those changes, while the structures are the first cell's. Any other charge takes the change of the nearest one that was repeated. Counting from the valence-band top, the first cell alone gave (+1/0) shallow, about 0.076 eV from the conduction-band bottom by a hydrogen-like model.", "At a charge of 0 the electron has a wide orbital made of the band's own states, so that electron's energy is counted from the conduction-band bottom, and moves with it from r²SCAN to HSE06.", "At a charge of +1, it has 6 S at 2.54 Å. At a charge of 0, with one unpaired electron, it has 6 S at 2.53 Å.", "Each layer's mean position in its plane was held, since in a supercell one defect can make whole layers slide, as it couldn't in a large crystal. Where Ag has a partly filled d or f shell, its levels are less sure, since r²SCAN misplaces such a shell.", "With the Fermi level at the valence-band top, the formation energy is 4.54 eV at a charge of −1. By these runs that charge is never stable, and in a larger cell the defect may not keep it.", "The level (+1/0) is probably shallow, since nearly all of its depth is the correction for the cell's size.", "The chemical potentials rest on energies at 0 K in r²SCAN+rVV10, by our DFT code, of the elements, the host and any competing phases, each relaxed within its symmetry and searched for lower magnetic states in small cells. Those phases were picked from lists of known and predicted crystals by earlier calculations and learned potentials' estimates, so one may have been missed. Unmeasured cells that seem to be only the host with a little of the guest weren't counted."], "on HSE06": ["Our DFT code then relaxed the perfect cell and three of the defect's structures in HSE06, on the same lattice but without dispersion forces. The perfect cell's atoms moved by up to 0.01 Å, which gained 0.04 eV, and the defect's structures were given the same moves beforehand. The valence-band top and the gap of 1.59 eV are HSE06's by our DFT code for the crystal's own cell, whose atoms were relaxed likewise, but on a k-mesh and with its symmetry kept. That widened the gap by 0.01 eV.", "A carrier is widely spread in the hybrid. Such an electron's level is less sure, and for interstitial 3d metals in Si has come out too shallow. The levels beside a charge of −1 aren't settled.", "A charge of −1 isn't counted, since its last carriers are probably the band's own, which only so small a cell holds near the defect.", "At each structure's end our DFT code searched for a lower electronic state, with the net spin free. The atoms were held in that search, so it can miss a state that is lower only once they have moved. For the states that count it found none more than 0.03 eV lower.", "With r²SCAN+rVV10, VASP also relaxed the states that are stable or nearly so in a larger supercell, of 114 atoms whose images lie 13.8 Å apart, and corrected them likewise. That changed their energies by +0.08 eV at +1, −0.01 eV at 0 and −0.14 eV at −1. In that cell they and the perfect crystal were last relaxed with four k-points in place of one, which by itself changed their energies by up to 0.01 eV, except that a state with a trapped or a widely spread carrier kept one, and takes that change from a state without it. HSE06 wasn't run in that cell, and its energies at those charges are given the same changes. Any other charge takes the change of the nearest one that was repeated.", "As the Fermi level rises through the gap, the defect's charge seems to go from +1 to 0, then −1. (+1/0) lies 1.36 eV above the valence-band top and 0.23 eV below the conduction-band bottom. (0/−1) isn't settled, and came out 1.59 eV above the valence-band top and 0.00 eV below the conduction-band bottom.", "Counting from the valence-band top, the study from r²SCAN+rVV10's energies, in HSE06's gap of 1.58 eV on r²SCAN's structure, has (+1/0) at 1.46 eV.", "At a charge of +1, it has 6 S at 2.54 Å. At a charge of 0, with one unpaired electron, it has 6 S at 2.54 Å. At a charge of −1, it has 6 S at 2.52 to 2.55 Å.", "The defect's own relaxation in HSE06 gained 0.00 eV at +1, 0.00 eV at 0 and 0.01 eV at −1. At a charge of 0 and −1 a carrier has a wide orbital, which in so small a cell gains up to 0.13 eV too much by exchange with itself, so it may be bound that much less.", "The following capture's numbers are only for information, and aren't settled, since a carrier has a wide orbital, which so small a cell confines. At a charge of 0 the defect can capture a hole from the valence-band top, which frees 1.36 eV. The atoms then move, by 0.7 amu^½ Å in mass-weighted distance, and give 0.02 eV to phonons, so the emission peaks at 1.34 eV. They relax too little within the cell for the phonons' energy to be told from noise, but by a classical estimate the band is 0.07 eV wide at half its height at 300 K. As it came, that energy is 37 meV, for a Huang–Rhys factor of 0.5, which is only for information. The two states' parabolas cross 23.1 eV up, which is the classical barrier to capture without light. Any error in HSE06's gap passes into these energies.", "Each layer's mean position in its plane was held, since in a supercell one defect can make whole layers slide, as it couldn't in a large crystal. Where Ag has a partly filled d or f shell, its levels are less sure, since its starting structures and spins come from semilocal functionals, and a hybrid too can misplace such a shell."], "on DD-RSH-CAM": ["Our DFT code then relaxed the perfect cell and three of the defect's structures in DD-RSH-CAM, on the same lattice but without dispersion forces. The perfect cell's atoms moved by up to 0.01 Å, which gained 0.03 eV, and the defect's structures were given the same moves beforehand. The valence-band top and the gap of 1.62 eV are DD-RSH-CAM's by our DFT code for the crystal's own cell, whose atoms were relaxed likewise, but on a k-mesh and with its symmetry kept. That widened the gap by 0.01 eV. DD-RSH-CAM's share of exact exchange falls from 100% at short range to 9% at long range, which is the inverse of the crystal's electronic permittivity, and is half way between at 0.3 Å. Where a band edge is made of d levels whose shell isn't full, DD-RSH-CAM's gap can be far too wide: by 1 to 3 eV in the monoxides from MnO to NiO (Liu et al., 2020, J. Phys.: Condens. Matter 32, 015502). In our tests it is 0.7 eV too wide in TiO₂, whose shell is empty, and in LiCoO₂, whose cobalt has no moment, it is 6.5 eV where HSE06 gives 4.2.", "A carrier is widely spread in the hybrid. Such an electron's level is less sure, and for interstitial 3d metals in Si has come out too shallow. The levels beside a charge of −1 aren't settled.", "A charge of −1 isn't counted, since its last carriers are probably the band's own, which only so small a cell holds near the defect.", "At each structure's end our DFT code searched for a lower electronic state, with the net spin free. The atoms were held in that search, so it can miss a state that is lower only once they have moved. For the states that count it found none more than 0.03 eV lower.", "With r²SCAN+rVV10, VASP also relaxed the states that are stable or nearly so in a larger supercell, of 114 atoms whose images lie 13.8 Å apart, and corrected them likewise. That changed their energies by +0.08 eV at +1, −0.01 eV at 0 and −0.14 eV at −1. In that cell they and the perfect crystal were last relaxed with four k-points in place of one, which by itself changed their energies by up to 0.01 eV, except that a state with a trapped or a widely spread carrier kept one, and takes that change from a state without it. DD-RSH-CAM wasn't run in that cell, and its energies at those charges are given the same changes. Any other charge takes the change of the nearest one that was repeated.", "As the Fermi level rises through the gap, the defect's charge seems to go from +1 to 0, then −1. (+1/0) lies 1.36 eV above the valence-band top and 0.26 eV below the conduction-band bottom. (0/−1) isn't settled, and came out 1.58 eV above the valence-band top and 0.04 eV below the conduction-band bottom.", "Counting from the valence-band top, the study from r²SCAN+rVV10's energies, in HSE06's gap of 1.6 eV, has (+1/0) at 1.46 eV. That puts (+1/0) 0.12 eV below HSE06's conduction-band bottom.", "At a charge of +1, it has 6 S at 2.54 Å. At a charge of 0, with one unpaired electron, it has 6 S at 2.54 Å. At a charge of −1, it has 6 S at 2.52 to 2.55 Å.", "The defect's own relaxation in DD-RSH-CAM gained 0.00 eV at +1, 0.00 eV at 0 and 0.00 eV at −1. At a charge of 0 and −1 a carrier has a wide orbital, which in so small a cell gains up to 0.18 eV too much by exchange with itself, so it may be bound that much less.", "The following capture's numbers are only for information, and aren't settled, since a carrier has a wide orbital, which so small a cell confines. At a charge of 0 the defect can capture a hole from the valence-band top, which frees 1.36 eV. The atoms then move, by 0.7 amu^½ Å in mass-weighted distance, and give 0.02 eV to phonons, so the emission peaks at 1.33 eV. They relax too little within the cell for the phonons' energy to be told from noise, but by a classical estimate the band is 0.08 eV wide at half its height at 300 K. As it came, that energy is 43 meV, for a Huang–Rhys factor of 0.5, which is only for information. The two states' parabolas cross 19.8 eV up, which is the classical barrier to capture without light. Any error in DD-RSH-CAM's gap passes into these energies.", "Each layer's mean position in its plane was held, since in a supercell one defect can make whole layers slide, as it couldn't in a large crystal. Where Ag has a partly filled d or f shell, its levels are less sure, since its starting structures and spins come from semilocal functionals, and a hybrid too can misplace such a shell."]}, "run_times": ["HSE06 single point, with a search for lower states, in our DFT code (54 atoms): 169 s on 8 vCPUs (AMD EPYC).", "HSE06 relaxation, with a search for lower states, in our DFT code (54 atoms): 97 s on 8 vCPUs (AMD EPYC).", "HSE06 band edges of the host in our DFT code (6 atoms): 5 s on 16 vCPUs (AMD EPYC).", "HSE06 relaxation of the host's own cell in our DFT code (6 atoms): 15 s on 8 vCPUs (AMD EPYC).", "HSE06 band edges of the host in our DFT code (6 atoms): 19 s on 8 vCPUs (AMD EPYC).", "HSE06 relaxation, with a search for lower states, in our DFT code, 3 runs (55 atoms): 20 to 25 s each on one H200.", "DD-RSH-CAM single point, with a search for lower states, in our DFT code (54 atoms): 373 s on 8 vCPUs (AMD EPYC).", "DD-RSH-CAM relaxation, with a search for lower states, in our DFT code (54 atoms): 121 s on 8 vCPUs (AMD EPYC).", "DD-RSH-CAM band edges of the host in our DFT code (6 atoms): 8 s on 16 vCPUs (AMD EPYC).", "DD-RSH-CAM relaxation of the host's own cell in our DFT code (6 atoms): 13 s on 8 vCPUs (AMD EPYC).", "DD-RSH-CAM band edges of the host in our DFT code (6 atoms): 12 s on 8 vCPUs (AMD EPYC).", "DD-RSH-CAM relaxation, with a search for lower states, in our DFT code, 3 runs (55 atoms): 26 to 37 s each on one H200.", "HSE06 single point, with a search for lower states, in our DFT code (55 atoms): 11 s on one H200.", "DD-RSH-CAM single point, with a search for lower states, in our DFT code (55 atoms): 11 s on one H200.", "HSE06 single point of a reference in our DFT code (1 atoms): 9 s on 8 vCPUs (AMD EPYC).", "r²SCAN+rVV10 single point, with a search for lower states, in our DFT code, 3 runs (54 to 55 atoms): 77 to 185 s each on 8 vCPUs (Intel Xeon).", "r²SCAN+rVV10 single point of a reference in our DFT code (1 atoms): 4 s on 8 vCPUs (AMD EPYC)."]}